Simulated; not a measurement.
{"title": "Selective deposition: the packing of a layer of Hhfac [hexafluoroacetylacetone (enol)] on amorphous HfO₂ with 6.7 OH per nm²", "series": [{"series": "Selective deposition: a layer of Hhfac [hexafluoroacetylacetone (enol)] on each surface", "what_changes": "the surface"}, {"series": "Selective deposition: a layer of each inhibitor on amorphous HfO₂ with 6.7 OH per nm²", "what_changes": "the inhibitor"}], "layer": "a layer of C₅HO₂F₆ from Hhfac, held by O–Hf bonds, in place of some of the face's OH", "equation": "Hhfac + OH* → C₅HO₂F₆* + H₂O", "notation": "A star marks what is bound to the surface.", "method": {"slab": "The slab was cut from a glass that the learned potential PET-MAD-S 1.6 quenched from the melt, and that r²SCAN+rVV10 relaxed to zero stress. Its lower part is held, and carries three split water molecules. That potential placed the water, and annealed the slab, and r²SCAN+rVV10 then chose among several forms. For this record DFT relaxed all but the 49 held atoms of the slab's 105 (Hf₂₈H₁₄O₆₃), in a periodic cell of 11.05 by 10.82 Å at 92° (1.19 nm²) that is 32.5 Å high.", "dft": "Plane-wave PAW DFT, with a cutoff of 570 eV (around which the plane waves fade out), the Γ point alone, Gaussian smearing of 0.01 eV and a dipole correction. Each gas is one molecule in a box, at the same cutoff. Structures were converged on r²SCAN+rVV10's own forces, nearly always to 0.04 eV/Å, and to 0.1 unless a doubt says otherwise, by our optimiser, in which a learned potential only chooses the next point. Each energy is then a single point with a search for lower electronic states, magnetic ones included. The values in HSE06-D3(BJ), optB88-vdW, rev-vdW-DF2 and ωB97M-V are such single points on r²SCAN+rVV10's structures, and not those methods' own minima or saddles.", "form": "Its form is the product of a first reaction on the clean face: condensation of its O–H with the face's O–H group. Our rule on r²SCAN+rVV10's rates picked it as the likeliest to last, of the forms that were calculated.", "search": "Molecules were added one at a time, from 333 starts in all, which the potential PET-MAD (PET-MAD-S 1.6, learned from r²SCAN without spin), with D3(BJ) added, relaxed and ranked. In that search each took the lowest site that was left, and the earlier ones kept theirs, though DFT may have preferred other sites at each coverage. The best were also annealed from 450 K with a second learned potential. At each listed coverage DFT took a few steps from the best few of each search, and relaxed the lowest. A lower packing may exist.", "lower_forms": "In r²SCAN+rVV10, the search for a precursor's reactions on this layer found the cell with 2 molecules 0.12 eV lower and the layer with a hole 0.18 eV lower. DFT relaxed each such form, in which molecules or protons have moved. The energies below are the lowest forms', but the structures, their other properties and the run times are the first search's."}, "known_errors": ["This method's transition states missed our check against measurements: r²SCAN+rVV10 put 18 of 19, mostly of small molecules on silicon and metals, lower against the gas than experiments do, and was off by 0.38 eV on average (76% of their mean size, or 3.7 decades in a rate at 250 °C), and rev-vdW-DF2 by 0.30 eV (59%). A second check judged r²SCAN+rVV10's mean errors by pass marks that we fixed beforehand. Its measurements are mostly of small molecules, and its desorptions mostly of weakly bound ones, near 200 K. The 55 free-energy barriers to desorption from metals were 22% off, mostly too high, which passes, but is no better than guessing one value for all (rev-vdW-DF2 was 30% off, mostly too low, and misses). Without Au and Ag r²SCAN+rVV10's error is 32%, which would miss. The 31 on bare oxides and graphite were 18% off, which passes (rev-vdW-DF2 was 29% off, and misses). The 20 prefactors of desorption were 1.5 decades off, mostly too high, which only just passes, but is no better than guessing one value for all. The 16 free-energy barriers to a first reaction on metals were 26% off, mostly too low, which misses (rev-vdW-DF2 was 26% off, mostly too low, and misses). The 14 free-energy barriers to a layer's decomposition on metals were 51% off, mostly too high, which misses, and is no better than guessing one value for all (rev-vdW-DF2 was 50% off, and misses). The worst was four times too high, in a perfect layer that left its fragments no free site, and 3 more layers gave no value. The 10 chances that a precursor reacts at a collision were 4.2 decades off, too high in 8, which misses, and is no better than guessing one value for all (rev-vdW-DF2 was 4.0 decades off, too high in 8, and misses). About half of those references are our estimates from the dose that saturates a face, whereas the calculation is for its best site. The 12 chances that H₂ or CH₄ reacts at a collision with a metal were 1.6 decades off, too high in 12, which passes (rev-vdW-DF2 was 1.0 decades off, too high in 10, and passes). The 43 full layers' densities were 27% off, which misses. On metals the outcome was right for 42 of 43 molecules that react on heating, and 18 of 27 that leave whole, which misses. Another 5 of its slowest cases hadn't ended. No rate was checked for a precursor of Mo, Ru or Hf, on a native oxide, or for any precursor on a layer.", "Of 30 random early layers that were searched again, twice as hard and from another seed, 28 (nine on conductors) were compared in r²SCAN+rVV10, as the other two had since been given another form. The full layer's count changed in 10 (36%), by one molecule in seven and by two in three, so its density is rough. At the same coverage the mean energy of adding moved by 0.05 eV on average (4% of its mean size), either way. The first molecule's moved by over 0.1 eV in five, and by 0.69 eV (32%) at most.", "This is one patch of 1.2 nm² of one glass, whose sites differ from each other and from other patches'.", "Every molecule takes one form, that of the first on the clean face, and counts only if it lies about as close to the face as that. Later reactions, such as further bonds to the face or cross-links, are left out, as are the barriers to adding each molecule. The cell holds a whole number of molecules, so the density comes in steps of 0.84 per nm². A real layer has disorder and gaps that so small a cell can't show.", "Energies are electronic ones, extrapolated to no smearing, with no zero-point, thermal or entropy terms and no spin–orbit coupling. They hold for this slab and coverage, and the slab's size wasn't varied for this case.", "These are calculated steps on ideal slabs, and no forecast of whether or where a film grows, even where the methods agree. A rule that we built on such steps called 22 of 50 published cases of selective deposition rightly (44%), where always saying “no selectivity” gets 25."], "coverages": {"about": "An energy of adding is the equation's, for each molecule that was added since the row before, and is negative where that is favourable. Heights are those of each molecule's top atom above the clean face's four highest heavy atoms. The hidden share and the widest opening (a circle's diameter) are of the molecules' van der Waals spheres, seen from straight above. The spacing is the mean distance to the nearest molecule's foot. Charges are Bader's, for each molecule's largest fragment. All but the energies are r²SCAN+rVV10's.", "in_order": [{"molecules": 0, "per_nm2": 0.0, "protons_on_the_face": {"O–H": 8}, "dipole_e_Å": 0.45, "levels_from_the_vacuum_eV": {"highest_filled": -5.68, "lowest_empty": -1.4}}, {"molecules": 1, "per_nm2": 0.8, "energy_of_adding_eV": {"r²SCAN+rVV10": -0.91, "rev-vdW-DF2": -0.68, "optB88-vdW": -0.91, "HSE06-D3(BJ)": -0.87, "ωB97M-V": -0.96}, "bonds_to_the_face": {"O–Hf": {"for_each_molecule": 2.0, "mean_Å": 2.26}}, "heights_Å": [2.9], "spacing_Å": 10.8, "hidden_share": 0.32, "widest_opening_Å": 6.4, "charge_e": -0.82, "protons_on_the_face": {"O–H": 7}, "dipole_e_Å": 0.36, "levels_from_the_vacuum_eV": {"highest_filled": -5.81, "lowest_empty": -3.37}}, {"molecules": 2, "per_nm2": 1.7, "energy_of_adding": "In r²SCAN+rVV10 it's -0.94 eV between the first search's packings, and -1.07 between the lowest forms found. What lowered one of the two cells may lower the other too, so it probably lies between those.", "bonds_to_the_face": {"O–Hf": {"for_each_molecule": 2.0, "mean_Å": 2.27}}, "hydrogen_bonds": {"the face's O–H to its O": {"for_each_molecule": 1.0, "mean_Å": 2.06}}, "heights_Å": [2.6, 4.6], "spacing_Å": 3.7, "hidden_share": 0.63, "widest_opening_Å": 4.1, "charge_e": -0.81, "protons_on_the_face": {"O–H": 6}, "dipole_e_Å": 0.47, "levels_from_the_vacuum_eV": {"highest_filled": -5.81, "lowest_empty": -3.92}}, {"molecules": 3, "per_nm2": 2.5, "is": "the full layer", "bonds_to_the_face": {"O–Hf": {"for_each_molecule": 2.7, "mean_Å": 2.34}}, "hydrogen_bonds": {"the face's O–H to its O": {"for_each_molecule": 0.3, "mean_Å": 2.08}}, "heights_Å": [2.7, 3.9, 3.9], "spacing_Å": 3.5, "hidden_share": 0.88, "widest_opening_Å": 2.4, "charge_e": -0.8, "protons_on_the_face": {"O–H": 5}, "dipole_e_Å": 0.37, "levels_from_the_vacuum_eV": {"highest_filled": -6.0, "lowest_empty": -4.02}}, {"molecules": 4, "per_nm2": 3.3, "is": "one more than the full layer", "bonds_to_the_face": {"O–Hf": {"for_each_molecule": 2.8, "mean_Å": 2.39}, "F–Hf": {"for_each_molecule": 0.2, "mean_Å": 2.63}}, "hydrogen_bonds": {"the face's O–H to its O": {"for_each_molecule": 0.2, "mean_Å": 2.23}}, "heights_Å": [2.9, 4.1, 4.5, 4.9], "spacing_Å": 2.9, "hidden_share": 0.97, "widest_opening_Å": 1.1, "charge_e": -0.8, "protons_on_the_face": {"O–H": 4}, "dipole_e_Å": 0.15, "levels_from_the_vacuum_eV": {"highest_filled": -6.36, "lowest_empty": -4.2}}]}, "full_layer": {"criterion": "By our own criterion the layer is full once further molecules would each gain over 0.8 eV less than the first, on average. That is, roughly and within bounds of our own, how much more weakly a molecule could bind and still be taken up and stay at 200 °C.", "molecules": 3, "per_nm2": 2.5, "count_by_each_method_among_the_listed_coverages": {"r²SCAN+rVV10": 3, "rev-vdW-DF2": 3, "optB88-vdW": 3, "HSE06-D3(BJ)": 3, "ωB97M-V": 3}}, "values": [{"quantity": "the energy of adding the first molecule", "eV": {"r²SCAN+rVV10": -0.91, "rev-vdW-DF2": -0.68, "optB88-vdW": -0.91, "HSE06-D3(BJ)": -0.87, "ωB97M-V": -0.96}, "agreement": "The slab's 5 methods with dispersion agree on the sign, and span 0.28 eV, or 31% of r²SCAN+rVV10's value."}, {"quantity": "the mean energy of adding a molecule, up to the full layer", "eV": {"r²SCAN+rVV10": -0.87, "rev-vdW-DF2": -0.62, "optB88-vdW": -0.93, "HSE06-D3(BJ)": -0.7, "ωB97M-V": -0.95}, "agreement": "The slab's 5 methods with dispersion agree on the sign, and span 0.33 eV, or 38% of r²SCAN+rVV10's value."}], "structure": {"about": "The full layer as r²SCAN+rVV10 relaxed it, in Å, without the hydrogens on carbon. The vacuum lies along +z.", "cell_in_the_plane": [[11.05, 0.0], [-0.3, 10.82]], "molecules": ["O 3.27 4.88 18.66; C 2.83 5.55 19.63; C 3.42 6.66 20.23; C 4.61 7.16 19.73; O 5.24 6.75 18.72; C 5.21 8.42 20.36; F 4.67 8.72 21.55; F 4.98 9.46 19.52; F 6.53 8.31 20.52; C 1.48 5.06 20.19; F 0.66 4.76 19.17; F 1.64 3.96 20.93; F 0.87 5.98 20.95", "O 7.74 8.07 17.30; C 8.40 7.71 18.28; C 8.57 6.38 18.74; C 7.81 5.38 18.19; O 7.05 5.48 17.16; C 7.76 4.02 18.89; F 7.88 3.03 17.99; F 6.58 3.88 19.51; F 8.72 3.87 19.80; C 9.16 8.81 19.04; F 8.57 10.00 18.91; F 9.29 8.55 20.35; F 10.39 8.89 18.52", "O 2.64 2.53 17.08; C 2.09 2.05 18.12; C 2.74 1.58 19.24; C 4.15 1.53 19.29; O 4.93 1.53 18.34; C 4.78 1.50 20.70; F 4.12 0.64 21.51; F 4.66 2.73 21.25; F 6.06 1.17 20.68; C 0.57 1.87 18.09; F 0.28 0.61 17.75; F -0.02 2.11 19.27; F 0.00 2.68 17.17"], "atoms_of_the_face_that_they_are_bonded_to": "Hf 4.49 5.55 16.99; Hf 7.50 6.71 15.33; Hf 4.75 1.56 16.05; Hf 1.88 3.30 15.11"}, "run_times": ["search for a layer's packing with the learned potential PET-MAD and D3(BJ), 5 runs (119 to 175 atoms): 400 to 663 s each on 32 vCPUs (AMD EPYC).", "r²SCAN+rVV10 relaxation, with the learned potential PET-MAD choosing the steps, 3 runs (105 to 129 atoms): 37 to 350 s each on 16 vCPUs (AMD EPYC).", "r²SCAN+rVV10 single point, with a search for lower electronic states, 7 runs (105 to 153 atoms): 137 to 473 s each on 16 vCPUs (AMD EPYC, Intel Xeon).", "anneals by molecular dynamics, and relaxations with a learned potential, and not DFT, 4 runs (117 to 153 atoms): 107 to 125 s each on one shared H100.", "r²SCAN+rVV10 start of a relaxation, with the learned potential PET-MAD choosing the steps, 20 runs (117 to 153 atoms): 65 to 231 s each on 16 vCPUs (AMD EPYC, Intel Xeon).", "r²SCAN+rVV10 relaxation of a molecule in the DFT code, with the learned potential PET-MAD choosing the steps, 2 runs (3 to 15 atoms): 32 to 44 s each on 8 vCPUs (Intel Xeon).", "r²SCAN+rVV10 single point of a molecule in the DFT code, with a search for lower electronic states, 2 runs (3 to 15 atoms): 26 to 59 s each on 8 vCPUs (AMD EPYC).", "search for a layer's weakest molecule with the learned potential PET-MAD and D3(BJ) (147 atoms): 136 s on 16 vCPUs (AMD EPYC).", "rev-vdW-DF2 single point, with a search for lower electronic states, 6 runs (105 to 153 atoms): 89 to 204 s each on 16 vCPUs (AMD EPYC, Intel Xeon).", "optB88-vdW single point, with a search for lower electronic states, 6 runs (105 to 153 atoms): 88 to 125 s each on 16 vCPUs (AMD EPYC).", "HSE06-D3(BJ) single point, with a search for lower electronic states, 6 runs (105 to 153 atoms): 23 to 36 s each on one H200.", "ωB97M-V single point, with a search for lower electronic states, 6 runs (105 to 153 atoms): 50 to 59 s each on one H200.", "rev-vdW-DF2 single point of a molecule in the DFT code, with a search for lower electronic states, 2 runs (3 to 15 atoms): 22 to 40 s each on 8 vCPUs (AMD EPYC).", "optB88-vdW single point of a molecule in the DFT code, with a search for lower electronic states, 2 runs (3 to 15 atoms): 21 to 43 s each on 8 vCPUs (Intel Xeon).", "HSE06-D3(BJ) single point of a molecule in the DFT code, with a search for lower electronic states (15 atoms): 14 s on one H100.", "ωB97M-V single point of a molecule in the DFT code, with a search for lower electronic states (15 atoms): 22 s on one H100.", "HSE06-D3(BJ) single point of a molecule in the DFT code, with a search for lower electronic states (3 atoms): 21 s on 8 vCPUs (AMD EPYC).", "ωB97M-V single point of a molecule in the DFT code, with a search for lower electronic states (3 atoms): 56 s on 8 vCPUs (AMD EPYC)."]}